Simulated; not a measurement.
{"title": "A matched pair for the selective deposition of Ru: Ru(EtCp)₂, with SiMe₃(NMe₂) as the inhibitor, on Ru(0001) and on hydroxylated cristobalite", "precursor": "Ru(EtCp)₂ [bis(ethylcyclopentadienyl)ruthenium]", "inhibitor": "SiMe₃(NMe₂) [(dimethylamino)trimethylsilane]", "co-reactant": "H₂ [hydrogen]", "series": ["Selective deposition: Ru(EtCp)₂ [bis(ethylcyclopentadienyl)ruthenium], after SiMe₃(NMe₂) [(dimethylamino)trimethylsilane], on two surfaces. The first is bare Ru(0001), and the second is each member in turn"], "method": "Plane-wave PAW DFT, on periodic slabs. Learned potentials quenched any glass and proposed the poses and paths, and r²SCAN+rVV10 refined the lowest, so it gives the structures, bond lengths and charges. The other functionals' energies are single points on those structures, with hybrids only where the slab has a gap. A lower pose or path may exist, and only a few sorts of first reaction were searched. On a layer those were up to three sorts at what is left of the surface, and one attack on the inhibitor.", "known_errors": "Such calculations failed our test of whether they predict a measured selectivity. A kinetic rule, which we fixed beforehand, turned their energies into a call of growth on one surface, on the other, or with no selectivity. It was right for 22 of 50 published cases (44%), where always saying “no selectivity” is right for 25. Of the 25 selective cases it got 6 and had 3 backwards, and it called 9 of the other 25 selective. Where all the functionals agreed it was right for 19 of 38. On 24 further cases it got 11, as does that same guess. This tests the slabs, the energies and that rule together, and says nothing of any one energy's accuracy. The simpler comparisons of rates that are given here weren't tested themselves, and neither they nor the methods' agreement should be read as a forecast of whether or where a film grows. Each surface is one small, ideal patch, which is taken to stay as it is. A rate is that of the most reactive site that was found, however scarce, so a face with few such sites can seem as reactive as one with many. Steps, grain boundaries, dirt, later reactions, the precursor's decomposition in the gas and the growth of nuclei are left out, so a ratio of first steps' rates isn't a film's selectivity. This method's transition states missed our check against measurements: r²SCAN+rVV10 put 18 of 19, mostly of small molecules on silicon and metals, lower against the gas than experiments do, and was off by 0.38 eV on average (76% of their mean size, or 3.7 decades in a rate at 250 °C), and rev-vdW-DF2 by 0.30 eV (59%). A second check judged r²SCAN+rVV10's mean errors by pass marks that we fixed beforehand. Its measurements are mostly of small molecules, and its desorptions mostly of weakly bound ones, near 200 K. The 55 free-energy barriers to desorption from metals were 22% off, mostly too high, which passes, but is no better than guessing one value for all (rev-vdW-DF2 was 30% off, mostly too low, and misses). Without Au and Ag r²SCAN+rVV10's error is 32%, which would miss. The 31 on bare oxides and graphite were 18% off, which passes (rev-vdW-DF2 was 29% off, and misses). The 20 prefactors of desorption were 1.5 decades off, mostly too high, which only just passes, but is no better than guessing one value for all. The 16 free-energy barriers to a first reaction on metals were 26% off, mostly too low, which misses (rev-vdW-DF2 was 26% off, mostly too low, and misses). The 14 free-energy barriers to a layer's decomposition on metals were 51% off, mostly too high, which misses, and is no better than guessing one value for all (rev-vdW-DF2 was 50% off, and misses). The worst was four times too high, in a perfect layer that left its fragments no free site, and 3 more layers gave no value. The 10 chances that a precursor reacts at a collision were 4.2 decades off, too high in 8, which misses, and is no better than guessing one value for all (rev-vdW-DF2 was 4.0 decades off, too high in 8, and misses). About half of those references are our estimates from the dose that saturates a face, whereas the calculation is for its best site. The 12 chances that H₂ or CH₄ reacts at a collision with a metal were 1.6 decades off, too high in 12, which passes (rev-vdW-DF2 was 1.0 decades off, too high in 10, and passes). The 43 full layers' densities were 27% off, which misses. On metals the outcome was right for 42 of 43 molecules that react on heating, and 18 of 27 that leave whole, which misses. Another 5 of its slowest cases hadn't ended. No rate was checked for a precursor of Mo, Ru or Hf, on a native oxide, or for any precursor on a layer.", "definitions": "Energies are electronic ones, in eV, with no zero-point term. A binding energy, a top and a reaction energy count from the surface and the molecule apart, and are negative where they lie lower. A reaction's top is its highest saddle, or what stands in for one, and its products may lie higher still. Its barrier is that top above the whole molecule's bound state, as it's given. No barrier was searched between that state and the gas or a path's start, so the desorption barrier is taken as the binding's size. A reaction's values are those of the site where its path was followed, and its product may lie lower at another. A table of the fastest reaction's rates takes each method's own fastest at each temperature. But on a layer each reaction's way in from the gas was followed too, and gives the top where it's the harder step. A layer's loss counts from the intact layer, with any co-reactant apart. It's that of one of the better-held molecules, so a weaker one may go sooner, and the last ones later. A method that has no value for it is given r²SCAN+rVV10's in the fates. Those and the uptakes are a freshly dosed layer's, before any co-reactant. A star marks what is bound to the surface, and ·H a molecule or ligand that has taken up a hydrogen.", "rates": {"about": "Rates are by transition-state theory, from each named method's energies on r²SCAN+rVV10's structures, with a value for each temperature. The spread is the range of the methods' logarithms. rev-vdW-DF2 and optB88-vdW are close kin, so their agreement shows little. Gases are ideal, with their translation, rigid rotation, symmetry number and spin. Calculated vibrations are r²SCAN+rVV10's harmonic ones, of the whole molecule and of the surface's light atoms that it engages. A small imaginary one counts as real, and any under 50 cm⁻¹ is raised to that. Estimated vibrations come from a rule of ours, which turns a gas's rigid motions into soft vibrations and is fitted to calculated ones, so their prefactors are only typical ones. On 919 calculated states, most of them outside that fit, it misses the free energy's thermal part by 12% on average (about 13-fold in a rate at 280 °C), and by far more with bulky ligands, so it's shifted to match a like calculated state where there is one. For a bulky precursor that is bonded or reacting on an insulator's layer, that shift instead comes from fits of ours to how tightly its structure is held, made on about 4,000 calculated states. With each face left out in turn, they miss those states' thermal part by 5% on average (about threefold in a rate at 250 °C). They're less sure in the most crowded states, and at a top that is no saddle. On a conductor's layer the same fits are used, and are less sure, since they were made on insulators. They're corrected there by half of their mean miss on the clean face, for that precursor or else for others. Every site is taken to cover 0.2 nm², to match the calculated one, to ignore its neighbours and to trap each molecule that strikes it while it's empty. Desorption follows from that by detailed balance. “At once” marks a constant over kT/h, about 10¹³ s⁻¹, where this theory fails and no spread is given. A reaction's rate is how fast an unreacted site is converted for good, if that were its only reaction. A product can fall back until its by-product leaves, or until a further step uses it up, which is assumed to take a second. Only the time that a site spends unreacted is counted, so a rate can exceed that step's. A layer's group that leaves as a molecule counts as lost only once it's in the gas. An H atom that splits off an arriving molecule on a metal is assumed not to return. The rate includes the wait for a molecule, so it can't exceed the collisions, and methods that all reach that limit may still differ on the barrier. Tunnelling, other conformers and a weakly bound molecule's free gliding are left out, so the spread isn't the whole error. These are single steps on an ideal face, and not rates of growth.", "celsius": [150, 250, 350], "pressures_Pa": {"precursor": 10, "inhibitor": 100, "co-reactant": 100}}, "surfaces": {"Ru(0001)": {"is": "bare Ru(0001)", "work_function_eV": {"r²SCAN+rVV10": 5.15}}, "hydroxylated cristobalite": {"is": "α-cristobalite SiO₂(101) with 4.9 single silanols per nm²", "slab's_band_edges_from_the_vacuum_eV": {"r²SCAN+rVV10": {"highest_filled": -8.31, "lowest_empty": -1.59}, "HSE06-D3(BJ)": {"highest_filled": -9.17, "lowest_empty": -1.4}}}}, "precursor_on_the_clean_surfaces": {"Ru(0001)": {"cell": "1.01 nm², 64 atoms before the gas, 3×3 k-points and 510 eV", "doubts": ["Some of these results are doubtful; see the notes after them."], "whole_molecule": {"held_by": "3 bonds between its Ru and the face's Ru and 5 bonds between its C and the face's Ru", "shortest_distances_Å": {"its Ru to the face's Ru": 2.56, "its C to the face's Ru": 2.14}, "its_most_stretched_bond": "Ru–C, by 114%", "bader_charge_of_the_bound_molecule_e": -0.38, "binding_energy_eV": {"r²SCAN+rVV10": -3.15, "rev-vdW-DF2": -2.7, "optB88-vdW": -2.62, "spread": "0.53 eV (17%)"}, "vibrations": "calculated", "desorption": {"log10_prefactor_per_second_at_250_C": 18.1, "log10_rate_constant_per_second": {"r²SCAN+rVV10": [-20.3, -13.0, -8.0], "rev-vdW-DF2": [-15.0, -8.6, -4.3], "optB88-vdW": [-14.0, -7.9, -3.7], "spread": [6.3, 5.1, 4.3]}}}, "fastest_reaction_by_r²SCAN+rVV10_at_250_C": {"equation": "Ru(EtCp)₂ → C₁₄H₁₇Ru* + H*, by C–H scission", "doubts": ["Its top is the highest structure on the lowest way through all that DFT's search calculated, and may be no true saddle.", "Some of these results are doubtful; see the notes after them."], "sort": "scission of one of its C–H bonds", "lengths_at_its_top_Å": {"C–H, parting": 1.44}, "bader_charge_of_the_gas's_atoms_at_its_end_e": -0.59, "reaction_energy_eV": {"r²SCAN+rVV10": -3.94, "rev-vdW-DF2": -3.44, "optB88-vdW": -3.31, "spread": "0.63 eV (16%)"}, "vibrations": "calculated", "log10_prefactor_per_second_at_250_C": 13.0, "notes_on_the_results": {"doubts": ["An approximate top stands in for its transition state, so its rate is rough.", "On its path the molecule comes near its periodic image, so the values include that contact."]}}, "other_reactions": [{"equation": "Ru(EtCp)₂ → Ru(EtCp)* + EtCp*", "no_result": "DFT followed it, but its top, its product or its rate was unsound, so its values are left out. As calculated it wasn't clearly faster than those that are given, though it might be."}], "notes_on_the_results": {"doubts": ["The bound molecule comes within 2.3 Å of its periodic image, so its energy includes that contact.", "The bound molecule has a bond far longer than in the gas (Ru–C, by 114%), so it's only loosely called whole. Its binding, and the barriers that count from it, are those of a molecule that has already opened or partly come apart."]}}, "hydroxylated cristobalite": "It isn't given here."}, "inhibitor_on_the_clean_surfaces": {"Ru(0001)": {"cell": "1.01 nm², 64 atoms before the gas, 3×3 k-points and 510 eV", "whole_molecule": {"held_by": "1 bond between its N and the face's Ru", "shortest_distances_Å": {"its N to the face's Ru": 2.35}, "its_most_stretched_bond": "Si–N, by 5%", "bader_charge_of_the_bound_molecule_e": 0.03, "binding_energy_eV": {"r²SCAN+rVV10": -1.45, "rev-vdW-DF2": -1.1, "optB88-vdW": -1.15, "spread": "0.35 eV (24%)"}, "vibrations": "calculated", "desorption": {"log10_prefactor_per_second_at_250_C": 18.7, "log10_rate_constant_per_second": {"r²SCAN+rVV10": [1.7, 5.0, 7.2], "rev-vdW-DF2": [5.9, 8.4, 10.0], "optB88-vdW": [5.3, 7.9, 9.6], "spread": [4.2, 3.4, 2.8]}}}, "fastest_reaction_by_r²SCAN+rVV10_at_250_C": {"equation": "SiMe₃(NMe₂) → C₅H₁₄NSi* + H*, by C–H scission", "doubts": ["Some of these results are doubtful; see the notes after them."], "sort": "scission of one of its C–H bonds", "lengths_at_its_top_Å": {"C–H, parting": 1.45}, "bader_charge_of_the_gas's_atoms_at_its_end_e": -0.6, "reaction_energy_eV": {"r²SCAN+rVV10": -2.25, "rev-vdW-DF2": -1.81, "optB88-vdW": -1.68, "spread": "0.57 eV (25%)"}, "vibrations": "calculated", "log10_prefactor_per_second_at_250_C": 12.0, "notes_on_the_results": {"doubts": ["Its reaction energy is that of a lower form of the product, to which no way was calculated."]}}, "other_reactions": [{"equation": "SiMe₃(NMe₂) → SiMe₃* + NMe₂*", "doubts": ["Some of these results are doubtful; see the notes after them."], "r²SCAN+rVV10": {"reaction_energy_eV": -2.14}, "notes_on_the_results": {"doubts": ["No path was found.", "On its path the molecule comes near its periodic image, so the values include that contact.", "Its reaction energy is that of a lower form of the product, to which no way was calculated."]}}]}, "hydroxylated cristobalite": {"cell": "1.63 nm², 112 atoms before the gas, 1×1 k-points and 540 eV", "whole_molecule": {"held_by": "1 hydrogen bond between its N and the face's H", "shortest_distances_Å": {"its N to the face's H": 1.57}, "bader_charge_of_the_bound_molecule_e": 0.11, "binding_energy_eV": {"r²SCAN+rVV10": -1.02, "rev-vdW-DF2": -0.97, "optB88-vdW": -1.18, "HSE06-D3(BJ)": -1.05, "ωB97M-V": -0.98, "spread": "0.21 eV (21%)"}, "vibrations": "calculated", "desorption": {"log10_prefactor_per_second_at_250_C": 18.1, "log10_rate_constant_per_second": {"r²SCAN+rVV10": [6.9, 9.1, 10.5], "rev-vdW-DF2": [7.6, 9.6, 10.9], "optB88-vdW": [5.0, 7.5, 9.2], "HSE06-D3(BJ)": [6.6, 8.8, 10.3], "ωB97M-V": [7.5, 9.5, 10.9], "spread": [2.6, 2.1, 1.7]}}}, "fastest_reaction_by_r²SCAN+rVV10_at_250_C": {"equation": "O–H* + SiMe₃(NMe₂) → O–SiMe₃* + HNMe₂", "sort": "exchange of its NMe₂ with the face's O–H", "lengths_at_its_top_Å": {"O–H, parting": 2.14, "H–N, forming": 1.02, "Si–O, forming": 2.27}, "reaction_energy_with_the_by_product_in_the_gas_eV": {"r²SCAN+rVV10": -0.92, "rev-vdW-DF2": -0.83, "optB88-vdW": -0.96, "HSE06-D3(BJ)": -1.0, "ωB97M-V": -0.92, "spread": "0.17 eV (18%)"}, "desorption_barrier_of_the_by_product_eV": {"r²SCAN+rVV10": 0.31, "rev-vdW-DF2": 0.23, "optB88-vdW": 0.36, "HSE06-D3(BJ)": 0.28, "ωB97M-V": 0.33, "spread": "0.13 eV (42%)"}, "vibrations": "calculated", "log10_prefactor_per_second_at_250_C": 11.4}}}, "inhibitor_layers": {"Ru(0001)": {"form": "a layer of SiC₅H₁₄N from SiMe₃(NMe₂), held by C–Ru and N–Ru bonds (SiMe₃(NMe₂) → SiC₅H₁₄N* + ½ H₂)", "molecules_in_the_cell": 3, "molecules_per_nm2": 1.9, "height_Å": 5.4, "bonds_to_the_face": {"C–Ru": {"for_each_molecule": 3.0, "mean_Å": 2.33}, "N–Ru": {"for_each_molecule": 1.0, "mean_Å": 2.34}}, "share_of_the_face_hidden_from_above": 0.8, "widest_opening_from_above_Å": 1.8, "widest_opening_with_one_missing_Å": 7.6, "energy_of_adding_the_first_eV": {"r²SCAN+rVV10": -1.65, "rev-vdW-DF2": -1.35, "optB88-vdW": -1.29, "spread": "0.36 eV (22%)"}, "loss_by_heat": {"equation": "C₅H₁₄NSi* → CH₂* + C₄H₁₂NSi*", "doubts": ["Only the scission of one of each molecule's Si–C bonds was searched. Its other bonds may part far sooner.", "Some of these results are doubtful; see the notes after them."], "reaction_energy_eV": {"r²SCAN+rVV10": -0.73, "rev-vdW-DF2": -0.68, "optB88-vdW": -0.59, "spread": "0.14 eV (19%)"}, "vibrations": "calculated and estimated", "log10_rate_of_crossing_its_top_per_molecule_per_second": {"r²SCAN+rVV10": [10.1, 10.6, 11.0], "rev-vdW-DF2": [10.3, 10.8, 11.1], "optB88-vdW": [9.4, 10.1, 10.5], "spread": [0.9, 0.7, 0.6]}, "notes_on_the_results": {"doubts": ["By r²SCAN+rVV10 at 250 °C its product mostly falls back, so its rate of crossing is an upper limit on its decomposing by this path.", "Another proposed path, which might be lower, came to nothing in DFT.", "In C₅H₁₄NSi* → CH₂* + C₄H₁₂NSi* nothing was followed to the gas. Its products were reached by no joined path, and may still lie far above their lowest places. So the molecule may decompose nearly as fast as it crosses that top.", "Its reaction energy is that of a lower form of the product, to which no way was calculated."]}}, "loss_by_H₂": {"equation": "C₅H₁₄NSi* + H₂ → SiMe₃(NMe₂) + H*", "doubts": ["Some of these results are doubtful; see the notes after them."], "reaction_energy_with_the_by_product_in_the_gas_eV": {"r²SCAN+rVV10": 0.61, "rev-vdW-DF2": 0.45, "optB88-vdW": 0.54, "spread": "0.16 eV (26%)"}, "vibrations": "calculated", "log10_rate_per_molecule_per_second": {"r²SCAN+rVV10": [-1.6, 2.5, 4.5], "rev-vdW-DF2": [1.6, 3.6, 3.9], "optB88-vdW": [2.0, 3.4, 3.5], "spread": [3.6, 1.1, 1.0]}, "notes_on_the_results": {"doubts": ["Its path passes through a minimum at -1.14 eV in r²SCAN+rVV10, and its rate includes the wait there, with another state's vibrations standing in for that minimum's.", "This is of H₂'s binding. The face has rearranged under the bound molecule, in that 2 of its Ru–C and 1 of its Ru–H bonds parted. The binding includes that, and no barrier to it was searched for.", "This is of H₂'s binding. The bound molecule has a bond far longer than in the gas (H–H, by 31%), so it's only loosely called whole.", "The layer is crowded, in that its weakest molecule gains 0.4 eV less than a lone one in r²SCAN+rVV10. Any one molecule's loss can relieve that, so a fast loss may only thin the layer."]}}}, "hydroxylated cristobalite": {"form": "a layer of SiC₃H₉ from SiMe₃(NMe₂), held by Si–O bonds, in place of some of the face's H (SiMe₃(NMe₂) + H* → SiC₃H₉* + C₂H₇N)", "molecules_in_the_cell": 4, "molecules_per_nm2": 2.5, "height_Å": 3.4, "bonds_to_the_face": {"Si–O": {"for_each_molecule": 1.0, "mean_Å": 1.67}}, "share_of_the_face_hidden_from_above": 0.76, "widest_opening_from_above_Å": 2.5, "widest_opening_with_one_missing_Å": 5.7, "face's_protons_left_in_the_cell": {"O–H": 4}, "energy_of_adding_the_first_eV": {"r²SCAN+rVV10": -1.01, "rev-vdW-DF2": -0.94, "optB88-vdW": -1.08, "HSE06-D3(BJ)": -1.1, "ωB97M-V": -1.03, "spread": "0.16 eV (16%)"}, "loss_by_heat": {"equation": "C₃H₉OSi* + H* → C₃H₁₀OSi", "reaction_energy_with_the_by_product_in_the_gas_eV": {"r²SCAN+rVV10": 5.28, "rev-vdW-DF2": 4.84, "optB88-vdW": 5.2, "HSE06-D3(BJ)": 5.39, "ωB97M-V": 5.31, "spread": "0.55 eV (10%)"}, "vibrations": "calculated", "log10_rate_per_molecule_per_second": {"r²SCAN+rVV10": [-43.0, -31.3, -23.3], "rev-vdW-DF2": [-37.7, -27.0, -19.7], "optB88-vdW": [-42.1, -30.5, -22.7], "HSE06-D3(BJ)": [-44.3, -32.3, -24.2], "ωB97M-V": [-43.3, -31.5, -23.5], "spread": [6.6, 5.3, 4.5]}, "notes_on_the_results": {"doubts": ["Its energy rises all the way to its products, with no transition state."]}}}}, "precursor_on_a_full_layer": {"Ru(0001)": {"note": "These take the layer as given, though r²SCAN+rVV10 doesn't show it to stay at 150 or 250 or 350 °C.", "cell": "1.57 nm², with 163 atoms in the slab and its layer, 2×2 k-points and a cutoff of 510 eV", "not_searched": ["The clean face's reaction Ru(EtCp)₂ → Ru(EtCp)* + EtCp* wasn't searched here."], "whole_molecule": {"held_by": "no bond or hydrogen bond, going by distances", "shortest_distances_Å": {"its H to an inhibitor's H": 2.06}, "height_of_its_Ru_above_the_undisturbed_layer's_highest_heavy_atom_Å": 2.9, "bader_charge_of_the_bound_molecule_e": -0.01, "binding_energy_eV": {"r²SCAN+rVV10": -0.63, "rev-vdW-DF2": -0.56, "optB88-vdW": -0.82, "spread": "0.26 eV (41%)"}, "vibrations": "estimated", "desorption": {"log10_rate_constant_per_second": {"r²SCAN+rVV10": [12.0, "at once", "at once"], "rev-vdW-DF2": [12.8, "at once", "at once"], "optB88-vdW": [9.8, 11.4, 12.5], "spread": [3.0, null, null]}}}, "fastest_reaction_by_r²SCAN+rVV10_at_250_C": {"equation": "Ru(EtCp)₂ → C₁₄H₁₇Ru* + H*, by C–H scission", "doubts": ["Some of these results are doubtful; see the notes after them."], "sort": "scission of one of its C–H bonds", "lengths_at_its_top_Å": {"C–H, parting": 1.51}, "reaction_energy_eV": {"r²SCAN+rVV10": -0.47, "rev-vdW-DF2": -0.14, "optB88-vdW": -0.47, "spread": "0.33 eV (70%)"}, "vibrations": "estimated", "log10_prefactor_per_second_at_250_C": 12.6, "notes_on_the_results": {"doubts": ["By r²SCAN+rVV10 at 250 °C its H could return within a second, so its rate holds only if that H is carried off.", "The search moved inhibitors by up to 2.6 Å across the face, and the energies include that. No barrier to those moves was calculated, so the layer may block more than this shows."]}}}, "hydroxylated cristobalite": {"cell": "1.63 nm², with 160 atoms in the slab and its layer, 1×1 k-points and a cutoff of 540 eV", "whole_molecule": {"held_by": "no bond or hydrogen bond, going by distances", "shortest_distances_Å": {"its Ru to an inhibitor's H": 3.02}, "height_of_its_Ru_above_the_undisturbed_layer's_highest_heavy_atom_Å": 2.0, "bader_charge_of_the_bound_molecule_e": 0.02, "binding_energy_eV": {"r²SCAN+rVV10": -0.63, "rev-vdW-DF2": -0.55, "optB88-vdW": -0.83, "HSE06-D3(BJ)": -0.68, "ωB97M-V": -0.72, "spread": "0.28 eV (44%)"}, "vibrations": "estimated", "desorption": {"log10_rate_constant_per_second": {"r²SCAN+rVV10": [12.0, "at once", "at once"], "rev-vdW-DF2": ["at once", "at once", "at once"], "optB88-vdW": [9.6, 11.3, 12.4], "HSE06-D3(BJ)": [11.4, 12.8, "at once"], "ωB97M-V": [11.0, 12.4, "at once"]}}}, "fastest_reaction_by_r²SCAN+rVV10_at_250_C": {"equation": "O–H* + Ru(EtCp)₂ → O–Ru(EtCp)* + EtCpH", "doubts": ["Its way in between the inhibitors wasn't followed all the way from the gas, and may have a higher point."], "sort": "exchange of its EtCp with the face's O–H", "lengths_at_its_top_Å": {"O–H, parting": 1.68, "H–C, forming": 1.15, "Ru–O, forming": 2.68}, "reaction_energy_with_the_by_product_in_the_gas_eV": {"r²SCAN+rVV10": 2.39, "rev-vdW-DF2": 2.46, "optB88-vdW": 2.18, "HSE06-D3(BJ)": 2.44, "ωB97M-V": 2.46, "spread": "0.28 eV (12%)"}, "desorption_barrier_of_the_by_product_eV": "The products lie under 0.1 eV higher apart than where the path ended, which may be a strained state.", "vibrations": "estimated", "log10_prefactor_per_second_at_250_C": 12.0}}}, "precursor_on_a_layer_with_one_molecule_missing": {"Ru(0001)": {"note": "These take the layer as given, though r²SCAN+rVV10 doesn't show it to stay at 150 or 250 or 350 °C.", "cell": "1.57 nm², with 142 atoms in the slab and its layer, 2×2 k-points and a cutoff of 510 eV", "not_searched": ["No further reaction was searched, since in the learned potential the precursor reacts freely with the face itself."], "whole_molecule": {"held_by": "bonding of its Ru to the face's Ru, bonding of its H to the face's Ru and bonding of its C to the face's Ru", "shortest_distances_Å": {"its H to the face's Ru": 1.79, "its Ru to the face's Ru": 2.47}, "height_of_its_Ru_above_the_undisturbed_layer's_highest_heavy_atom_Å": -2.6, "bader_charge_of_the_bound_molecule_e": -0.33, "binding_energy_eV": {"r²SCAN+rVV10": -0.91, "rev-vdW-DF2": -0.58, "optB88-vdW": -0.83, "spread": "0.33 eV (36%)"}, "vibrations": "estimated", "desorption": {"log10_prefactor_per_second_at_250_C": 18.0, "log10_rate_constant_per_second": {"r²SCAN+rVV10": [6.7, 8.9, 10.3], "rev-vdW-DF2": [10.6, 12.0, 13.0], "optB88-vdW": [7.6, 9.6, 10.9], "spread": [3.9, 3.1, 2.7]}}}, "fastest_reaction_by_r²SCAN+rVV10_at_250_C": {"equation": "Ru(EtCp)₂ → C₁₄H₁₇Ru* + H*, by C–H scission", "doubts": ["Some of these results are doubtful; see the notes after them."], "sort": "scission of one of its C–H bonds", "lengths_at_its_top_Å": {"C–H, parting": 1.4}, "reaction_energy_eV": {"r²SCAN+rVV10": -1.36, "rev-vdW-DF2": -0.99, "optB88-vdW": -1.31, "spread": "0.37 eV (27%)"}, "vibrations": "estimated", "notes_on_the_results": {"doubts": ["By r²SCAN+rVV10 at 250 °C its H could return within a second, so its rate holds only if that H is carried off.", "Its saddle wasn't followed down to the reactants and the products."]}}}, "hydroxylated cristobalite": {"cell": "1.63 nm², with 148 atoms in the slab and its layer, 1×1 k-points and a cutoff of 540 eV", "whole_molecule": {"held_by": "no bond or hydrogen bond, going by distances", "shortest_distances_Å": {"its C to the face's H": 2.24}, "height_of_its_Ru_above_the_undisturbed_layer's_highest_heavy_atom_Å": 1.7, "bader_charge_of_the_bound_molecule_e": 0.02, "binding_energy_eV": {"r²SCAN+rVV10": -0.85, "rev-vdW-DF2": -0.74, "optB88-vdW": -1.12, "HSE06-D3(BJ)": -0.89, "ωB97M-V": -0.93, "spread": "0.38 eV (45%)"}, "vibrations": "estimated", "desorption": {"log10_prefactor_per_second_at_250_C": 18.2, "log10_rate_constant_per_second": {"r²SCAN+rVV10": [9.4, 11.1, 12.3], "rev-vdW-DF2": [10.7, 12.2, "at once"], "optB88-vdW": [6.3, 8.6, 10.1], "HSE06-D3(BJ)": [9.0, 10.8, 12.0], "ωB97M-V": [8.4, 10.3, 11.6], "spread": [4.4, 3.6, null]}}}}}, "comparison": {"about": "These are calculated steps on ideal slabs, and no forecast of whether or where a film grows, even where the methods agree. A rule that we built on such steps called 22 of 50 published cases of selective deposition rightly (44%), where always saying “no selectivity” gets 25. What follows comes from the same states as the rates above. The precursor's uptake is how often an empty site gains it for at least a second. Where the bound molecule stays that long, every collision is assumed to count, less any that a calculated saddle before that state turns back. Otherwise it's the collisions times the chance of its likeliest reaction that leaves its central atom there. It has a range where a product can fall back or carry that atom off, or where the whole molecule, if it ignored its neighbours, would fill most sites but leaves within a second, as the further step that uses that state up takes a second or no time. Where r²SCAN+rVV10 has a by-product leave within that second, its calculated exit is the further step, and gives no range. By our own criterion the inhibitor stays where a lone molecule takes the layer's form within 100 s at 100 Pa, and then can't return to the gas within a second. A form that loses an H to a metal, or an acidic one to a bare metallic nitride's N or a metal's adsorbed O (whose hop to the metal is assumed), stays instead unless it's over 0.2 eV uphill in free energy, with that H adsorbed or gone as H₂ at 0.1 Pa, and always where we lack the H's energy. The layer is then taken to be complete, unless heat removes one of its molecules, or takes one over the top of a scission on a metal (other than a β hydrogen's), within a second, which may only thin it, and the precursor then has no rate. Nor has it where a form that wouldn't last crosses such a top, or loses one of two fragments other than H, sooner than it returns to the gas. Otherwise, where no form stays the surface is taken to be clean, though a few molecules may still break there, and where only another form does, whose layer wasn't calculated, the precursor has no rate. A layer is full by our own cut-off on what a further molecule gains, and a missing molecule's site is as it was before the inhibitor came. Further bonds, cross-links and reactions of a molecule's leftover ligands are left out, and only a few sorts of loss were searched. A form that has given off a by-product is assumed not to return, though on a hydroxylated oxide it might, by taking a neighbouring OH's proton.", "the_inhibitor's_fate": {"Ru(0001)": {"note": "These leave out a possible way of decomposing, which wasn't searched.", "r²SCAN+rVV10": ["thins or decomposes", "thins or decomposes", "thins or decomposes"], "rev-vdW-DF2": ["thins or decomposes", "thins or decomposes", "thins or decomposes"], "optB88-vdW": ["thins or decomposes", "thins or decomposes", "thins or decomposes"]}, "hydroxylated cristobalite": {"r²SCAN+rVV10": ["stays", "stays", "stays"], "rev-vdW-DF2": ["stays", "stays", "stays"], "optB88-vdW": ["stays", "stays", "stays"], "HSE06-D3(BJ)": ["stays", "stays", "stays"], "ωB97M-V": ["stays", "stays", "stays"]}}, "at_250_C": {"the inhibitor": "By r²SCAN+rVV10, on Ru(0001) the inhibitor thins or decomposes, and on hydroxylated cristobalite it stays. On Ru(0001) heat breaks up a better-held molecule of the layer in very roughly 10^-11 s (C₅H₁₄NSi* → CH₂* + C₄H₁₂NSi*, -0.7 eV), though its fragments may rejoin. What that leaves can differ from the calculated gap. On Ru(0001) H₂ removes a better-held molecule of the layer in about 10^-3 s (C₅H₁₄NSi* + H₂ → SiMe₃(NMe₂) + H*, +0.6 eV), which may only thin it, as it's crowded. What that leaves can differ from the calculated gap. On hydroxylated cristobalite one more molecule would still lower the free energy, by about 0.4 eV, so a real layer may be denser, and may block better. On hydroxylated cristobalite no rate is given for the layer's loss by H₂."}}, "run_times": {"about": "Measured hours of all the calculations that this pair draws on, most of which other records share. A card is a GPU.", "programs": ["dft", "dft", "PET-MAD-S 1.6.0", "dft-python", "simple-dftd3 1.7"], "r²SCAN+rVV10": {"core_hours": 2049.11, "card_hours": 0.26}, "rev-vdW-DF2": {"core_hours": 178.94}, "optB88-vdW": {"core_hours": 173.12}, "HSE06-D3(BJ)": {"core_hours": 49.04, "card_hours": 0.01}, "ωB97M-V": {"core_hours": 202.95, "card_hours": 0.02}, "searches, and other runs": {"core_hours": 627.97, "card_hours": 0.17}}}